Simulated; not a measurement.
{"formula": "Tl2Np2O7", "space_group": "C2/m", "property": "refractive index and optical absorption", "method": {"name": "r²SCAN by independent particles, moved to HSE06's gap, without excitons, local fields, phonons or spin–orbit coupling", "program": "dft", "known_error": "We have no test on magnets, and in our tests on 54 other crystals with direct gaps over 1.2 eV, it missed the refractive index measured below the gap by 3% on average."}, "notes": ["Spin–orbit coupling, which is left out, splits a partly filled f shell, and may change the gap and this spectrum markedly.", "The onsets share the error of HSE06's gap. We have no test on such magnets, and in our tests on four magnetic dioxides of actinides HSE06 missed the measured gap by 0.3 eV on average.", "Coordinates of k are in the reciprocal axes of the conventional cell.", "The remaining notes are on the crystal's structure and ground state.", "A partly filled 5f shell has several states in r²SCAN, and a calculation can end in one that is up to 0.1 eV per atom above the lowest, with another gap and another ranking of the magnetic orders.", "The ground state's moments on neptunium are the spins alone, without the orbital moments that spin–orbit coupling brings. The real moments on neptunium, and their order, may be quite different, or they may vanish.", "r²SCAN puts the filled 5f levels of neptunium too high and the empty ones too low, so the real gap may be much wider than r²SCAN's, as it was by 1.5 to 2 eV in our tests of three dioxides.", "The ground state's two gaps alone don't show whether spin–orbit coupling has inverted the bands.", "With spin–orbit coupling a gap in r²SCAN is usually too narrow, unless the bands are inverted, so it needn't be nearer the real one than the gap without.", "r²SCAN can choose the wrong magnetic order, or give one to a crystal that really has none."], "caution": "Some of these results are doubtful; see the notes after them.", "values": {"refractive_index_at_long_wavelengths": 2.15, "electronic_permittivity": 4.61, "refractive_index_at_589_nm": 2.23, "refractive_index_at_589_nm_by_polarisation": {"along b": 2.09, "nearly perpendicular to the ab plane": 2.27, "at 10° from a": 2.33}, "birefringence_at_long_wavelengths": 0.208, "birefringence_at_589_nm": 0.243, "abbe_number": null, "onset_of_direct_absorption_at_1_per_μm_eV": 3.07, "onset_above_band_gap_eV": 0.33, "onset_of_direct_absorption_at_10_per_μm_eV": 3.67, "direct_absorption_at_589_nm_per_μm": 0, "efficiency_of_an_ideal_solar_cell_0.5_μm_thick_by_direct_absorption_percent": 3.3}, "structure": {"cell": {"a": 14.15, "b": 4.355, "c": 6.796, "beta": 111.45}, "sites": [["Tl", "4i", 0.3884, 0, 0.555], ["Np", "4i", 0.1492, 0, 0.9965], ["O", "2a", 0, 0, 0], ["O", "4i", 0.101, 0, 0.7078], ["O", "4i", 0.2007, 0, 0.2899], ["O", "4i", 0.3092, 0, 0.0037]], "relaxed_in": "r²SCAN", "starting_structure": "a calculated one, made by putting other elements into a structure from the Materials Project or the Crystallography Open Database and relaxing it with the learned potential PET-OMat"}, "ground_state": {"method": "r²SCAN", "program": "dft", "energy_above_hull_meV_per_atom": 33, "magnetic_order": "antiferromagnetic"}, "notes_on_the_results": {"notes": ["Every transition is moved up by 1.54 eV, which makes the least direct gap 2.74 eV, as in HSE06. That is also its band gap.", "The transition across r²SCAN's least direct gap, at a point near k = (0, 0.09, 0), is forbidden or nearly so: its Kane energy 2|p|²/m is under 0.01 eV. No transition at that point up to 3.0 eV higher has a mean Kane energy of 1 eV.", "Direct absorption that is under 1 per μm, but can still matter in a thick piece, begins at the least direct gap of 2.74 eV.", "Some polarisation reaches 1 per μm at 3.06 eV, and at 3.68 eV all of them do, a spread of 0.62 eV. The first polarisation lies along b and the last perpendicular to the ab plane, 90° apart. In between, the strongest absorption falls back to 0.93 per μm, at 3.37 eV.", "Up to 10 eV, the mean ε₂, smoothed by 0.1 eV, has peaks of 0.29 at 3.2 eV, 2.7 at 4.0 eV, 4.0 at 5.5 eV and 6.2 at 8.2 eV.", "The mean index rises by 0.0757 from 656 to 486 nm, for an Abbe number of 16.3, which doesn't count, since the crystal absorbs at or near those wavelengths.", "Sunlight (AM1.5G) offers 3.7 mA/cm² above the band gap of 2.74 eV, of which a film 500 nm thick on a mirror, with no reflection at its front, absorbs 1.5. With only the radiative loss of a perfect absorber with that gap, a film's efficiency would be 3.3%. That is as uncertain as the absorption near the edge.", "The shift exceeds the gap that it corrects, so the strength of the absorption near the edge is uncertain. Where that absorption is strong, the index is uncertain too, even at long wavelengths. In a magnet one shift for all transitions is crude, and those within an ion's own shell, which colour many such crystals, are missing. With Tl and Np, spin–orbit coupling could lower the edge by anything from almost nothing to about 1.2 eV, and no value from this spectrum is corrected for that. If p, d or f levels of Tl and Np form a band edge, spin–orbit coupling mixes them, which can brighten a weak or forbidden transition, though not one that parity forbids, and can shrink the spread between polarisations. r²SCAN misplaces the f levels of Np, so the transitions from or to them are unreliable.", "The remaining notes are on the crystal's structure and ground state.", "The crystal lies 33 meV per atom above another structure of this formula, one built by analogy with a form of K₂Np₂O₇, in space group Imma."]}, "run_times": {"this_property": ["HSE06 single point with band energies, 2 runs (11 atoms, 36 k-points, bands at 5 k-points, spin-polarised): 97 s to 3.5 min each on 16 vCPUs.", "PBEsol+U single point, 2 runs (11 atoms, 16 k-points, spin-polarised): 17 to 18 s each on 4 vCPUs (Intel Xeon).", "PBEsol+U search for the lowest filling of the orbitals (11 atoms, 16 k-points, spin-polarised, light settings): 34 s on 4 vCPUs (Intel Xeon).", "r²SCAN single point with independent-particle optics, 2 runs (11 atoms, 225 k-points, spin-polarised): 32 s (1 k-point for the optics, 40 empty bands) and 10 min (64 empty bands, k·p interpolation between the k-points) on 16 vCPUs.", "Together these used 4.3 vCPU-hours."]}}